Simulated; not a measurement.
{"formula": "Ba2CaIn2Bi4", "space_group": "C2/m", "property": "band gap", "method": {"name": "HSE06, without phonons or spin–orbit coupling, but for the values that name the coupling", "program": "dft", "known_error": "In our tests HSE06 closed several narrow gaps, of up to 0.3 eV, and an optical one of 0.75 eV. A zero can also be false where the real crystal has a lower symmetry."}, "structure": {"cell": {"a": 17.113, "b": 5.124, "c": 7.607, "beta": 110.37}, "sites": [["Ba", "4i", 0.1317, 0, 0.6046], ["Ca", "2a", 0, 0, 0], ["In", "4i", 0.3371, 0, 1.0022], ["Bi", "4i", 0.2071, 0, 0.2112], ["Bi", "4i", 0.492, 0, 0.7227]], "relaxed_in": "r²SCAN+rVV10", "starting_structure": "a calculated one from the Alexandria database"}, "values": {"band_gap_eV": 0.0, "band_gap_with_spin_orbit_eV": 0.0}, "ground_state": {"method": "r²SCAN+rVV10", "program": "dft", "energy_above_hull_meV_per_atom": 0, "band_gap_eV": 0.0, "band_gap_with_spin_orbit_eV": 0.0, "magnetic_order": "none"}, "notes_on_the_results": {"notes": ["When HSE06 is made self-consistent with spin–orbit coupling, there is still no gap.", "The remaining notes are on the crystal's structure and ground state.", "Spin–orbit coupling takes the ground state's density of states at the Fermi level from 0.20 to 0.25 per eV per atom."]}, "run_times": {"this_property": ["HSE06 single point with band energies (9 atoms, 48 k-points, bands at 9 k-points): 29 s on 16 vCPUs (AMD EPYC).", "r²SCAN+SOC single point with band energies (9 atoms, 96 k-points, with a search for the band edges over many further k-points): 21 s on 16 vCPUs (AMD EPYC).", "HSE06+SOC single point with band energies (9 atoms, 48 k-points, bands at 5 k-points): 2.2 min on 32 vCPUs (AMD EPYC).", "r²SCAN single point (9 atoms, 36 k-points): 9 s on 4 vCPUs (AMD EPYC).", "r²SCAN single point (9 atoms, 336 k-points): 20 s on 16 vCPUs (Intel Xeon).", "r²SCAN single point with band energies (9 atoms, 160 k-points, bands at 238 k-points): 29 s on 16 vCPUs (Intel Xeon).", "Together these used 99 vCPU-minutes."]}}